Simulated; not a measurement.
{"formula": "K2NaCaBr5", "space_group": "Cmc2_1", "property": "band gap", "method": {"name": "HSE06, without phonons or spin–orbit coupling, but for the values that name the coupling", "program": "dft"}, "notes": ["The change that spin–orbit coupling makes to the gap is from HSE06 made self-consistent with it.", "Coordinates of k are in the reciprocal axes of the conventional cell."], "structure": {"cell": {"a": 4.36, "b": 18.463, "c": 14.3}, "sites": [["K", "4a", 0, 0.0927, 0], ["K", "4a", 0, 0.1331, 0.369], ["Na", "4a", 0, 0.4643, 0.2146], ["Ca", "4a", 0, 0.2197, 0.646], ["Br", "4a", 0, 0.0692, 0.6042], ["Br", "4a", 0, 0.2685, 1.0071], ["Br", "4a", 0, 0.3026, 0.2787], ["Br", "4a", 0, 0.3732, 0.674], ["Br", "4a", 0, 0.4956, 0.8974]], "relaxed_in": "r²SCAN+rVV10", "starting_structure": "a calculated one from the Alexandria database"}, "values": {"band_gap_eV": 5.44, "gap_type": "direct", "valence_top_at": "Γ", "conduction_bottom_at": "Γ", "least_direct_gap_eV": 5.44, "band_gap_with_spin_orbit_eV": 5.29, "least_direct_gap_with_spin_orbit_eV": 5.29}, "ground_state": {"method": "r²SCAN+rVV10", "program": "dft", "energy_above_hull_meV_per_atom": 33, "band_gap_eV": 4.83, "magnetic_order": "none"}, "notes_on_the_results": {"notes": ["The valence bands are as high at a point near k = (0.09, 0.03, 0), to within 0.01 eV."], "on_the_method": {"known_error": "In our tests on ten ionic halides to which it gave 4 to 6 eV, HSE06 was 1.1 to 2.6 eV narrower than the measured band gap."}}, "run_times": {"this_property": ["HSE06 single point with band energies (18 atoms, 10 k-points, bands at 5 k-points): 30 s on 16 vCPUs (Intel Xeon).", "r²SCAN+SOC single point with band energies (18 atoms, 12 k-points, with a search for the band edges over many further k-points): 31 s on 16 vCPUs (Intel Xeon).", "HSE06+SOC single point with band energies (18 atoms, 10 k-points, bands at 2 k-points): 2.4 min on 32 vCPUs (Intel Xeon).", "r²SCAN single point, 2 runs (18 atoms): 29 s (20 k-points) and 69 s (80 k-points) on 4 vCPUs (Intel Xeon).", "r²SCAN single point with band energies, 2 runs (18 atoms, 20 k-points): 22 s (bands at 19 k-points) and 27 s (bands at 54 k-points) on 16 vCPUs (Intel Xeon).", "r²SCAN single point with band energies (18 atoms, 20 k-points, bands at 14 k-points): 22 s on 4 vCPUs (Intel Xeon).", "Together these used 1.9 vCPU-hours."]}}